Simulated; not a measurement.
{"formula": "NiSbO2", "space_group": "C222_1", "property": "magnetic ground state among collinear orders", "method": {"name": "r²SCAN+U (U = 2.4 eV on Ni)", "program": "dft", "known_error": "On oxides and halides with a U in our tests, it told rightly whether a magnet has a net moment or is an antiferromagnet in 158 of 184, missed measured ordered moments by 0.3 μB on average, and gave an order to 10 of 11 that really have none. Its competing phases and elements may have used any of our builds. Put on one zero, their energies agreed within 0.13 meV per atom in nine of ten, but about one magnetic run in fifty ended in another state."}, "notes": ["The moments are spins alone, and a site's is that within a sphere whose radius is about 0.4 of its atom's shortest bond.", "The values with spin–orbit coupling rest on a further run, with no atom moved and the spins started along c. All the others leave it out.", "In our tests on oxides, the gap in r²SCAN with a U missed measured ones by 0.5 eV on average, and was about as often too wide as too narrow."], "caution": "Some of these results are doubtful; see the notes after them.", "structure": {"cell": {"a": 5.193, "b": 8.673, "c": 4.936}, "sites": [["Ni", "4b", 0, 0.0191, 0.25], ["Sb", "4b", 0, 0.6636, 0.25], ["O", "8c", 0.1548, 0.1669, 0.9713]], "relaxed_in": "r²SCAN+U (U = 2.4 eV on Ni)", "starting_structure": "a calculated one from the Alexandria database"}, "values": {"magnetic_order": "antiferromagnetic", "kind_of_order_is_decided_in_this_method": true, "net_moment_μB_per_formula_unit": 0.0, "site_moments_μB": {"Ni": [1.04, -1.04]}, "with_spin_orbit": {"sizes_of_spin_moments_μB": {"Ni": 1.04}}, "without_it_on_the_same_k_points": {"sizes_of_spin_moments_μB": {"Ni": 1.04}}, "list_of_orders": [{"order": "the ground state's order (spins opposed in all of the Ni–Ni pairs at 2.49 Å and half at 5.06 Å)", "energy_meV_per_magnetic_atom": -4.1}, {"order": "spins opposed in all of the Ni–Ni pairs at 2.49 Å and all at 5.06 Å", "energy_meV_per_magnetic_atom": -2.4}, {"order": "parallel spins", "energy_meV_per_magnetic_atom": 0}, {"order": "spins opposed in all of the Ni–Ni pairs at 2.49 Å and none at 5.06 Å", "energy_meV_per_magnetic_atom": 0.7}]}, "ground_state": {"method": "r²SCAN+U", "program": "dft", "energy_above_hull_meV_per_atom": 295}, "notes_on_the_results": {"notes": ["By their coarse meshes of k-points, the list's energies can be several meV off.", "The lowest calculated mixture of competing phases rests on the fitted energy of Ni, with which that metal's compounds are usually off by 0.1 eV for each of its atoms, and seldom by over 0.3. Alloys and other metal-rich compounds of Ni are left out in r²SCAN+U, and one of them might lower the mixture.", "Spins are opposed in all of the Ni–Ni pairs at 2.49 Å. The spins form alternating (112) layers, 2.2 Å apart.", "This is the lowest state found from 15 collinear starts. The list's distances and energies, per Ni, are from rougher runs with fewer k-points, on the structure relaxed from parallel spins. With the two compared states relaxed and with the full k-points, this state lies 4.9 meV per Ni below parallel spins. The list leaves out further states, from +0.7 up. In the list, the states at −2.4 and 0 are metals.", "The electrons with a U may settle in several states, and this is the lowest that a search found in this cell."]}}